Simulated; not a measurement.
{"formula": "ZnO", "space_group": "P6_3mc", "property": "piezoelectric response", "method": {"name": "r²SCAN, from the Berry phases and stresses of strained cells, the Born charges and the vibrations at Γ, at 0 K", "program": "dft", "known_error": "In our tests of r²SCAN on three crystals like wurtzite, d₃₃ was 2 to 20% from the measured one, and a soft crystal's coefficients, or those whose electrons' and atoms' parts largely cancel, can be much further off."}, "notes": ["The coefficients are the independent ones of one domain, in Voigt's notation, with x along a and y in the plane of a and b. e is for a held strain, and d for a free crystal.", "The remaining notes are on the crystal's structure and ground state.", "A crystal with this formula and space group has been made, but this one began from another, predicted structure, and needn't have the same arrangement of atoms.", "The gap of an oxide of Zn, Cd, In or tetravalent Sn in r²SCAN is often half the real one."], "values": {"largest_longitudinal_e_C_per_m2": 1.08, "largest_longitudinal_d_pC_per_N": 8.6, "largest_shear_d_pC_per_N": 13.9, "size_of_hydrostatic_d_pC_per_N": 0.0, "largest_longitudinal_g_mV_m_per_N": 88.4, "largest_thickness_coupling_k2_percent": 5.7, "largest_shear_thickness_coupling_k2_percent": 10.3, "largest_clamped_film_e31f_C_per_m2": 1.04, "largest_harvesting_figure_GPa": 12.3, "e_C_per_m2": {"e15": -0.5, "e31": -0.54, "e33": 1.08}, "d_pC_per_N": {"d15": -13.9, "d31": -4.3, "d33": 8.6}, "elastic_constants_GPa": {"C11": 210, "C12": 134, "C13": 108, "C33": 234, "C44": 36.0}}, "structure": {"cell": {"a": 3.224, "c": 15.732}, "sites": [["Zn", "2a", 0, 0, 0], ["Zn", "2b", "1/3", "2/3", 0.1665], ["Zn", "2b", "1/3", "2/3", 0.8333], ["O", "2a", 0, 0, 0.1252], ["O", "2b", "1/3", "2/3", 0.292], ["O", "2b", "1/3", "2/3", 0.9588]], "relaxed_in": "r²SCAN", "starting_structure": "a calculated one from the Open Quantum Materials Database"}, "ground_state": {"method": "r²SCAN", "program": "dft", "energy_above_hull_meV_per_atom": 6, "magnetic_order": "none"}, "notes_on_the_results": {"notes": ["The longitudinal e is largest in size along c, at +1.08 C/m². Of that, −0.77 comes from the electrons with the atoms held, and +1.85 from the atoms' shifts, which follow the vibration at 386 cm⁻¹ (80% O and 20% Zn, by kinetic energy).", "A plate's most nearly longitudinal thickness vibration has a coupling k² of up to 5.7%, with the plate's normal along c. Along it, the static permittivity with the cell held is 9.4, and the stiffness against stretching is 234 GPa. A shear thickness vibration's k² is up to 10.3%, with the normal along any direction 32° from c. Its motion is along (x, y, z) = (0.90, 0.00, −0.44) if the normal lies between x and z, with an e of 0.70 C/m² in size and a stiffness at zero field of 51.7 GPa. The static permittivity along that normal is 9.3.", "In a film that its substrate holds in the plane, the transverse coefficient e₃₁,f, which is the charge on its faces for a stretch in the plane, is up to 1.04 C/m² in size, with the film's normal along c. With that normal, e₃₁,f is −1.04 C/m² for any stretch in the plane. Of the −1.04, +0.74 comes from the electrons with the atoms held, and −1.78 from the atoms' shifts, which follow the vibration at 386 cm⁻¹ (80% O and 20% Zn, by kinetic energy). The harvesting figure e₃₁,f²/ε is up to 12.3 GPa, with the normal along c, where the film's relative permittivity is 9.9.", "In size, the largest longitudinal d is 8.6 pC/N, along c. The largest voltage coefficient g of a plate with electrodes on its faces, which is d over the free crystal's permittivity, both along its normal, is 88.4 mV m/N, along c. The largest shear coefficient of any cut is 13.9 pC/N in size, with the field along any direction normal to c, and the shear in a plane that contains the field. The hydrostatic coefficient, which is the polarisation that an equal pressure on all sides gives, is 0.0 pC/N in size. For a field along the polar axis, in whichever sense gives the larger result, the least of the three principal strain coefficients is −4.3 pC/N.", "The remaining notes are on the crystal's structure and ground state.", "The crystal lies 6 meV per atom above another structure of this formula, a measured one (COD 2300450) in space group P6_3mc too but with its atoms arranged differently."]}, "run_times": {"this_property": ["r²SCAN DFPT Γ-point phonons, permittivity and Born charges with their ground state (12 atoms, 200 k-points, 675-point k-mesh for the density and further k-points of its own for the field's response): 90 s on 16 vCPUs (AMD EPYC).", "r²SCAN single point with Berry-phase polarisation, 5 runs (12 atoms, 300 k-points): 41 to 83 s each on 4 vCPUs (AMD EPYC), summing to 4.8 min.", "Together these used 43 vCPU-minutes."]}}